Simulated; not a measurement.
{"series": "Capture at the (0/-1) level of a vacancy on a group-IV site, in several hosts", "what_changes": "the host", "about": "These values are gathered from the members' own records, and the series may have further members that aren't given here. A pair of members is compared in the methods that have both. The methods disagree on it if two put it in opposite orders, each by more than any stated margin, and it's otherwise too close to tell if one is within that margin. Signs are counted likewise. A percentage is null where the mean size is within the margin. Agreement between methods doesn't show that they're right.", "quantities": [{"quantity": "the level above the valence band, in eV", "methods_and_checks": ["DFT, in supercells of 120 to 224 sites, with the screened hybrid HSE06, r²SCAN with 1/ε∞ of exact exchange (DD-r²SCAN), the middle-range hybrid HISS and plain r²SCAN. Each has its own band edges and its own curves, along the line between the two charges' minima. A small v is a vacancy. HSE06's levels passed their lab check, missing 55 measured ones, mostly in Si, Ge and GaN, by 0.13 eV on average (10% of the gap), while HISS's and r²SCAN's failed it. HSE06's differences within a host missed by 0.14 eV, nearly their own mean size, its only three in oxides were about 0.4 eV too shallow, and no gate oxide or silicon nitride was checked."], "members": [{"member": "v_Ge in germanium", "note": "Its own record has further notes.", "HSE06": 0.22, "HISS": 0.33, "r²SCAN": 0.15}, {"member": "v_Ge in SiGe, ordered as zinc blende (the real alloy is random)", "note": "Its own record has further notes. The search for starts, in HSE06 or r²SCAN, met a state well under its own lowest v_Ge(0), at this charge or another, in which the host had rearranged further or another defect had formed. That state wasn't taken as a start. The search for starts, in HSE06 or r²SCAN, met a state well under its own lowest v_Ge(-1), at this charge or another, in which the host had rearranged further or another defect had formed. That state wasn't taken as a start.", "HSE06": 0.52, "DD-r²SCAN": 0.48, "HISS": 0.66, "r²SCAN": 0.34}, {"member": "v_Si in SiGe, ordered as zinc blende (the real alloy is random)", "note": "Its own record has further notes.", "DD-r²SCAN": 0.33, "HISS": 0.53, "r²SCAN": 0.22}, {"member": "v_Si in silicon", "note": "Its own record has further notes.", "HSE06": 0.77, "DD-r²SCAN": 0.72, "HISS": 0.93}, {"member": "v_C in 4H-SiC", "note": "It lies on the quasi-cubic site of C. -1 is never the stable charge. Its own record has further notes.", "HSE06": 2.76, "DD-r²SCAN": 2.83, "HISS": 3.14, "r²SCAN": 2.27}, {"member": "v_Si in 4H-SiC", "note": "It lies on the hexagonal site of Si. Its own record has further notes.", "HSE06": 1.24, "DD-r²SCAN": 1.44, "HISS": 1.73}]}, {"quantity": "the mean of the two charges' relaxation energies, in eV", "methods_and_checks": ["DFT, in supercells of 120 to 224 sites, with the screened hybrid HSE06, r²SCAN with 1/ε∞ of exact exchange (DD-r²SCAN), the middle-range hybrid HISS and plain r²SCAN. Each has its own band edges and its own curves, along the line between the two charges' minima. A small v is a vacancy. These missed their lab check: 20 in HSE06, mostly in GaN, were too large by 0.17 eV on average (53% of their mean), as an offset and not a factor, though changes within a host were good to 28%."], "members": [{"member": "v_Ge in germanium", "note": "Its own record has further notes."}, {"member": "v_Ge in SiGe, ordered as zinc blende (the real alloy is random)", "note": "Its own record has further notes.", "HSE06": 0.18, "DD-r²SCAN": 0.15, "r²SCAN": 0.09}, {"member": "v_Si in SiGe, ordered as zinc blende (the real alloy is random)", "note": "Its own record has further notes.", "HSE06": 0.11, "DD-r²SCAN": 0.09, "HISS": 0.12, "r²SCAN": 0.04}, {"member": "v_Si in silicon", "note": "Its own record has further notes.", "HSE06": 0.2, "DD-r²SCAN": 0.18, "HISS": 0.23, "r²SCAN": 0.12}, {"member": "v_C in 4H-SiC", "note": "It lies on the quasi-cubic site of C. -1 is never the stable charge. Its own record has further notes.", "HSE06": 0.61, "DD-r²SCAN": 0.67, "HISS": 0.68, "r²SCAN": 0.62}, {"member": "v_Si in 4H-SiC", "note": "It lies on the hexagonal site of Si. Its own record has further notes.", "HISS": 0.26, "r²SCAN": 0.22}]}, {"quantity": "the classical barrier to capturing an electron, in eV, where the level is in the gap and the curves give one under 2.5", "methods_and_checks": ["DFT, in supercells of 120 to 224 sites, with the screened hybrid HSE06, r²SCAN with 1/ε∞ of exact exchange (DD-r²SCAN), the middle-range hybrid HISS and plain r²SCAN. Each has its own band edges and its own curves, along the line between the two charges' minima. A small v is a vacancy. These missed their lab check: half of 16 in HSE06 were 0.12 to 2.3 eV where the measured activation energy is under 0.09, so a high one doesn't show that the real capture is slow."], "members": [{"member": "v_Ge in germanium", "note": "Its own record has further notes. HSE06's, HISS's and r²SCAN's rest on an extended curve."}, {"member": "v_Ge in SiGe, ordered as zinc blende (the real alloy is random)", "note": "Its own record has further notes. HSE06's, DD-r²SCAN's and HISS's rest on an extended curve."}, {"member": "v_Si in SiGe, ordered as zinc blende (the real alloy is random)", "note": "Its own record has further notes. DD-r²SCAN's and r²SCAN's rest on an extended curve."}, {"member": "v_Si in silicon", "note": "Its own record has further notes. HSE06's, DD-r²SCAN's, HISS's and r²SCAN's rest on an extended curve.", "DD-r²SCAN": 0.06, "HISS": 0.04, "r²SCAN": 0.01}, {"member": "v_C in 4H-SiC", "note": "It lies on the quasi-cubic site of C. -1 is never the stable charge. Its own record has further notes. HSE06's, DD-r²SCAN's, HISS's and r²SCAN's rest on an extended curve.", "DD-r²SCAN": 0.0, "HISS": 0.0}, {"member": "v_Si in 4H-SiC", "note": "It lies on the hexagonal site of Si. Its own record has further notes. HSE06's is over 2.5."}]}, {"quantity": "the classical barrier to capturing a hole, in eV, where the level is in the gap and the curves give one under 2.5", "methods_and_checks": ["DFT, in supercells of 120 to 224 sites, with the screened hybrid HSE06, r²SCAN with 1/ε∞ of exact exchange (DD-r²SCAN), the middle-range hybrid HISS and plain r²SCAN. Each has its own band edges and its own curves, along the line between the two charges' minima. A small v is a vacancy. These missed their lab check: half of 16 in HSE06 were 0.12 to 2.3 eV where the measured activation energy is under 0.09, so a high one doesn't show that the real capture is slow."], "members": [{"member": "v_Ge in germanium", "note": "Its own record has further notes. HSE06's rests on an extended curve."}, {"member": "v_Ge in SiGe, ordered as zinc blende (the real alloy is random)", "note": "Its own record has further notes. HSE06's is 0.3 to 1.6, by where the extension begins."}, {"member": "v_Si in SiGe, ordered as zinc blende (the real alloy is random)", "note": "Its own record has further notes. HSE06's is 0.3 to 0.5, by where the extension begins. HISS's and r²SCAN's rest on an extended curve."}, {"member": "v_Si in silicon", "note": "Its own record has further notes. HSE06's is 0.8 to 1.7, by where the extension begins."}, {"member": "v_C in 4H-SiC", "note": "It lies on the quasi-cubic site of C. -1 is never the stable charge. Its own record has further notes. HSE06's rests on an extended curve."}, {"member": "v_Si in 4H-SiC", "note": "It lies on the hexagonal site of Si. Its own record has further notes."}]}]}